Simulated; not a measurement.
{"formula": "Cs2NaBrF6", "space_group": "I4/mmm", "property": "refractive index and optical absorption", "method": {"name": "r²SCAN by independent particles, moved to HSE06's gap, without excitons, local fields, phonons or spin–orbit coupling", "program": "dft", "known_error": "In our tests on 54 crystals with direct gaps over 1.2 eV, it missed the refractive index measured below the gap by 3% on average, while Abbe numbers were about a quarter too high, and absorption near the edge was often only half the measured."}, "notes": ["Local fields, which are strong in a molecule or a molecular ion, would lower the index most along its bonds, and can halve the birefringence.", "The onsets rest on HSE06's gap, which is too narrow in such halides, and leave out excitons, which lower a real edge and so take back part of that error. In our tests on five, that gap lay from 1.5 eV under the measured edge of absorption to 0.3 above it.", "Coordinates of k are in the reciprocal axes of the conventional cell.", "The remaining notes are on the crystal's structure and ground state.", "The gap of a halide in r²SCAN is typically 25 to 35% too narrow, by our tests."], "caution": "Some of these results are doubtful; see the notes after them.", "structure": {"cell": {"a": 5.971, "c": 10.816}, "sites": [["Cs", "4d", 0, 0.5, 0.25], ["Na", "2a", 0, 0, 0], ["Br", "2b", 0, 0, 0.5], ["F", "4e", 0, 0, 0.2019], ["F", "8h", 0.2739, 0.2739, 0]], "relaxed_in": "r²SCAN", "starting_structure": "a calculated one from the Alexandria database"}, "values": {"refractive_index_at_long_wavelengths": 1.58, "electronic_permittivity": 2.49, "refractive_index_at_589_nm": 1.6, "refractive_index_at_589_nm_by_polarisation": {"across c": 1.66, "along c": 1.45}, "birefringence_at_long_wavelengths": 0.195, "birefringence_at_589_nm": 0.21, "abbe_number": 43, "onset_of_direct_absorption_at_1_per_μm_eV": 4.8, "onset_above_band_gap_eV": 0.11, "onset_of_direct_absorption_at_10_per_μm_eV": 5.14, "direct_absorption_at_589_nm_per_μm": 0, "efficiency_of_an_ideal_solar_cell_0.5_μm_thick_by_direct_absorption_percent": 0.0}, "ground_state": {"method": "r²SCAN", "program": "dft", "energy_above_hull_meV_per_atom": 33, "magnetic_order": "none"}, "notes_on_the_results": {"notes": ["Every transition is moved up by 1.44 eV, which makes the least direct gap 4.77 eV, as in HSE06. The band gap in HSE06 is 4.69 eV, and without phonons nothing is absorbed between the two.", "The transition across r²SCAN's least direct gap, at a point near k = (0.31, 0, 0), is forbidden or nearly so: its Kane energy 2|p|²/m is under 0.01 eV. The first transition at that point whose mean Kane energy is 1 eV or more lies 2.42 eV higher.", "The polarisations' onsets lie close together: their spread, from where one reaches 1 per μm to where all do, is 0.01 eV.", "Up to 12 eV, the mean ε₂, smoothed by 0.1 eV, has 5 peaks, of which the lowest in energy and the most prominent are 0.61 at 5.2 eV, 7.0 at 7.3 eV, 4.7 at 9.3 eV and 1.3 at 10.7 eV.", "Spin–orbit coupling, which is left out, narrows the band gap by 0.09 eV, and may move the onsets by as much."]}, "run_times": {"this_property": ["HSE06 single point with band energies (10 atoms, 32 k-points, bands at 5 k-points): 11 s on 16 vCPUs (Intel Xeon).", "r²SCAN single point with independent-particle optics (10 atoms, 5×5×5 k-mesh, 76 bands, k·p interpolation between the k-points): 30 s on 4 vCPUs (Intel Xeon).", "r²SCAN single point with independent-particle optics (10 atoms, 5×5×5 k-mesh, 1 k-point for the optics, 19 empty bands): 12 s on 4 vCPUs (Intel Xeon).", "Together these used 5.7 vCPU-minutes."]}}